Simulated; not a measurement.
{"formula": "Cu3WO6", "space_group": "Pa-3", "property": "electronic permittivity and Born charges", "method": {"name": "HSE06 perturbation theory, with the ions held, on the structure from r²SCAN, in its magnetic order", "program": "dft", "known_error": "In our tests of HSE06 on 15 magnetic insulators, beside four in which it gave no value or didn't finish, the electronic permittivity was typically 6% from the measured one, and no crystal's mean error was much over 10%, except in two compounds of Eu, whose values were 20 and 51% too high."}, "notes": ["The indices and the reflectance, at normal incidence, hold well below the gap and above the vibrations, and the polarisability is by Clausius and Mossotti's relation.", "Tensors have x along a and y in the plane of a and b, and a Born tensor is that of the atom at its site's listed position, with a row for each direction of the field. An element's sites are numbered in the structure's order.", "The structure's stability wasn't tested in HSE06.", "The values leave out spin–orbit coupling.", "The remaining notes are on the crystal's structure and ground state.", "r²SCAN can choose the wrong magnetic order, or give one to a crystal that really has none."], "caution": "Some of these results are doubtful; see the notes after them.", "values": {"electronic_permittivity": 4.48, "refractive_index": 2.12, "principal_refractive_indices": [2.117, 2.117, 2.117], "birefringence": 0.0, "reflectance_below_the_gap": 0.128, "electronic_polarisability_Å3_per_formula_unit": 15.0, "electronic_permittivity_tensor": [[4.48, 0, 0], [0, 4.48, 0], [0, 0, 4.48]], "born_charges_e": [{"site": "Cu", "mean": 2.17, "tensor": [[2.78, -0.19, -0.19], [-0.37, 2.03, 0.45], [0.12, 0.55, 1.69]]}, {"site": "W", "mean": 5.97, "tensor": [[5.97, 0.2, -0.16], [-0.16, 5.97, 0.2], [0.2, -0.16, 5.97]]}, {"site": "O1", "mean": -2.06, "tensor": [[-3.16, -0.93, 0.84], [-0.73, -1.36, 0.32], [0.97, 0.5, -1.67]]}, {"site": "O2", "mean": -2.1, "tensor": [[-1.99, 0.24, -0.19], [0.27, -2.02, 0.55], [-0.13, 0.5, -2.28]]}]}, "structure": {"cell": {"a": 9.777}, "sites": [["Cu", "24d", 0.0969, 0.2481, 0.8602], ["W", "8c", 0.384, 0.384, 0.384], ["O", "24d", 0.0385, 0.1951, 0.5552], ["O", "24d", 0.09, 0.7193, 0.6965]], "relaxed_in": "r²SCAN", "starting_structure": "a measured one from the Crystallography Open Database"}, "ground_state": {"method": "r²SCAN", "program": "dft", "energy_above_hull_meV_per_atom": 32, "magnetic_order": "antiferromagnetic"}, "notes_on_the_results": {"notes": ["Where the gap without exact exchange is narrow or closed, as it is here, HSE06's electronic permittivity can be far off.", "The remaining notes are on the crystal's structure and ground state.", "Without a U, the gap in r²SCAN of a compound with moments on an open d shell can be several times too narrow."]}, "run_times": {"this_property": ["HSE06 single point (80 atoms, 3×3×3 k-mesh, spin-polarised): 17 min on 16 vCPUs (AMD EPYC).", "HSE06 DFPT permittivity and Born charges with their ground state (80 atoms, 3×3×3 k-mesh, further k-points of its own for the field's response, spin-polarised): 98 min on 32 vCPUs (Intel Xeon).", "Together these used 57 vCPU-hours."]}}